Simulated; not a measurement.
{"formula": "Sc5Co2Zn", "space_group": "I4/mcm", "property": "plasma frequency and Fermi velocity", "method": {"name": "r²SCAN", "program": "The DFT code and BoltzTraP2 26.3.1", "known_error": "In our tests on 28 metals, its plasma frequencies missed the measured ones by 13% in the median and were mostly too high, most of all in the magnets Fe and FeSn, at 1.7 and 2.6 times the measured."}, "notes": ["BoltzTraP2 interpolated the bands from 795 irreducible k-points. The sums over the Fermi surface are at 300 K, without spin–orbit coupling, averaged over magnetic domains. The plasma frequency is Drude's, unscreened. All electrons are taken to have one mean free path λ, which isn't calculated. Correlations that make electrons heavier are left out.", "These are the figures of the magnetic order that is given, and can change much with that order.", "The remaining notes are on the crystal's structure and ground state.", "r²SCAN puts the magnetic metals Cr, Fe and Co too low in energy beside many of their compounds, so one that has been made can seem unstable, most of all where that element is among its competing phases."], "caution": "The crystal's structure or ground state is in some doubt; see the notes after the results.", "values": {"plasma_frequency_eV": 1.9, "rms_fermi_velocity_1e5_m_per_s": 2.02, "resistivity_times_mean_free_path_1e-16_ohm_m2": 30.2, "lowest_plasma_frequency_eV": 1.82, "highest_plasma_frequency_eV": 1.93, "resistivity_times_mean_free_path_along_best_axis_1e-16_ohm_m2": 29.7, "resistivity_times_mean_free_path_along_worst_axis_1e-16_ohm_m2": 31.4}, "structure": {"cell": {"a": 7.087, "c": 11.939}, "sites": [["Sc", "4c", 0, 0, 0], ["Sc", "16l", 0.1597, 0.6597, 0.1386], ["Co", "8h", 0.3648, 0.8648, 0], ["Zn", "4a", 0, 0, 0.25]], "relaxed_in": "r²SCAN", "starting_structure": "a calculated one from the Alexandria database"}, "ground_state": {"method": "r²SCAN", "program": "dft", "energy_above_hull_meV_per_atom": 74, "magnetic_order": "antiferromagnetic", "kind_of_order_is_decided_in_this_method": false}, "notes_on_the_results": {"notes": ["The plasma frequency is 1.93 eV in the ab plane and 1.82 along c, with a root mean square of 1.90. On their own k-mesh, these sums have 0.63 states per eV and atom at the Fermi level.", "The resistivity times λ is 29.7 × 10⁻¹⁶ Ω m² in the ab plane and 31.4 along c, with a harmonic mean of 30.2.", "The remaining notes are on the crystal's structure and ground state.", "The magnetic order is undecided, since the lowest states are too close to rank with confidence. DFT often gives a metal weak moments that the real one lacks, so this one's may not be real."]}, "run_times": {"this_property": ["r²SCAN single point with band energies, 8 runs (16 atoms, 288 k-points, spin-polarised): from 78 s (bands at 48 k-points) to 3.2 min (bands at 320 k-points) on 16 vCPUs (AMD EPYC), summing to 19 min.", "BoltzTraP2, band interpolation and Boltzmann transport, 4 runs (16 atoms, 22 bands): from 7 s (48 irreducible k-points) to 13 s (795 irreducible k-points) on 4 vCPUs (AMD EPYC), summing to 37 s.", "Together these used 5.1 vCPU-hours."]}}